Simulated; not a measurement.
{"series": "Adsorption of OHx on bare α-Al₂O₃(0001), beyond DFT", "what_changes": "the number of H", "about": "These values are gathered from the members' own records, and the series may have further members that aren't given here. A pair of members is compared in the methods that have both. The methods disagree on it if two put it in opposite orders, each by more than any stated margin, and it's otherwise too close to tell if one is within that margin. Signs are counted likewise. A percentage is null where the mean size is within the margin. Agreement between methods doesn't show that they're right.", "quantities": [{"quantity": "adsorption energy, in eV", "methods_and_checks": ["Plane-wave PAW DFT, with one adsorbate in a periodic slab's cell. A learned potential proposed the poses, r²SCAN+rVV10 relaxed the best, and the other functionals took its lowest structure, which they relaxed again on metals and left as it was elsewhere, so another form may be lower in them. Each value is for the lowest structure found in which the adsorbate stays whole, counted from the clean slab and the free adsorbate, and is negative for binding. A member that reacted in every start, or in effect in its lowest structure, is missing. Reactions weren't searched for and no barrier was calculated, so a member with no remark on a lower product may be only metastable too. Members can also differ in their cell, as each one's coverage shows, and unlike surfaces in their slab's thickness and in how fully they're ended. The methods beyond DFT are single points on r²SCAN+rVV10's structures. The RPA takes the whole slab and PBEsol's orbitals, and rSE adds renormalised single excitations. A CCSD(T)-corrected value is RPA+rSE's on the slab, or failing that r²SCAN+rVV10's, plus CCSD(T)'s difference from it on a capped cluster."], "members": [{"member": "O", "note": "0.7 per nm²; O bonded to the surface's Al at 1.77 Å; in r²SCAN+rVV10 its class is unchecked against measurements; in RPA+rSE its class is unchecked against measurements", "RPA+rSE": -1.95, "RPA": -1.72, "r²SCAN+rVV10": -2.04, "rev-vdW-DF2": -2.38, "RPBE-D3": -2.05, "HSE06-D3": -1.78, "ωB97M-V": -1.9}, {"member": "H2O", "note": "0.7 per nm²; O bonded to the surface's Al at 1.93 Å; in RPA+rSE its class passed our check against measurements", "RPA+rSE": -1.36, "RPA": -1.28, "r²SCAN+rVV10": -1.43, "rev-vdW-DF2": -1.27, "RPBE-D3": -1.16, "HSE06-D3": -1.38, "ωB97M-V": -1.37}], "agreement": {"margin": 0.05, "all methods": {"on_each_member's_sign": {"agree": 2, "disagree": 0}, "on_each_pair's_order": {"agree": 1, "disagree": 0}}, "RPA against RPA+rSE": {"on_each_member's_sign": {"agree": 2, "disagree": 0}, "on_each_pair's_order": {"agree": 1, "disagree": 0}, "mean_difference": 0.155, "mean_absolute_difference_as_percent_of_the_mean_size": 9.4, "mean_absolute_difference_in_changes_between_members_as_percent_of_their_mean_size": 25.4}, "r²SCAN+rVV10 against RPA+rSE": {"on_each_member's_sign": {"agree": 2, "disagree": 0}, "on_each_pair's_order": {"agree": 1, "disagree": 0}, "mean_difference": -0.08, "mean_absolute_difference_as_percent_of_the_mean_size": 4.8, "mean_absolute_difference_in_changes_between_members_as_percent_of_their_mean_size": 3.4}, "rev-vdW-DF2 against RPA+rSE": {"on_each_member's_sign": {"agree": 2, "disagree": 0}, "on_each_pair's_order": {"agree": 1, "disagree": 0}, "mean_difference": -0.17, "mean_absolute_difference_as_percent_of_the_mean_size": 15.7, "mean_absolute_difference_in_changes_between_members_as_percent_of_their_mean_size": 88.1}, "RPBE-D3 against RPA+rSE": {"on_each_member's_sign": {"agree": 2, "disagree": 0}, "on_each_pair's_order": {"agree": 1, "disagree": 0}, "mean_difference": 0.05, "mean_absolute_difference_as_percent_of_the_mean_size": 9.1, "mean_absolute_difference_in_changes_between_members_as_percent_of_their_mean_size": 50.8}, "HSE06-D3 against RPA+rSE": {"on_each_member's_sign": {"agree": 2, "disagree": 0}, "on_each_pair's_order": {"agree": 1, "disagree": 0}, "mean_difference": 0.075, "mean_absolute_difference_as_percent_of_the_mean_size": 5.7, "mean_absolute_difference_in_changes_between_members_as_percent_of_their_mean_size": 32.2}, "ωB97M-V against RPA+rSE": {"on_each_member's_sign": {"agree": 2, "disagree": 0}, "on_each_pair's_order": {"agree": 1, "disagree": 0}, "mean_difference": 0.02, "mean_absolute_difference_as_percent_of_the_mean_size": 1.8, "mean_absolute_difference_in_changes_between_members_as_percent_of_their_mean_size": 10.2}}}]}